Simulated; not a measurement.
{"formula": "Zr3Ti3Ga2Si", "space_group": "P-62m", "property": "magnetic moments under pressure", "method": {"name": "r²SCAN, from cells of slightly less and more volume with the shape and atoms relaxed, at 0 K", "program": "dft", "known_error": "In our tests of r²SCAN on three strongly magnetic metals, the net moment's fall with pressure was within 12% of the measured one in two of them, but three times too small in YFe₂, and in 29 crystals whose d ln m/d ln V was 1 or more, another meta-GGA found no magnetic order in half, and typically differed by a factor of two in the rest."}, "caution": "Some of these results are doubtful; see the notes after them.", "structure": {"cell": {"a": 7.161, "c": 3.7}, "sites": [["Zr", "3f", 0.3989, 0, 0], ["Ti", "3g", 0.7514, 0, 0.5], ["Ga", "2d", "1/3", "2/3", 0.5], ["Si", "1a", 0, 0, 0]], "relaxed_in": "r²SCAN", "starting_structure": "a guess, made by putting other elements into another crystal's structure, and relaxing or resizing it with learned potentials"}, "values": {"log_moment_slope_with_log_volume": 8.22, "hydrostatic_bulk_modulus_GPa": 126}, "ground_state": {"method": "r²SCAN", "program": "dft", "energy_above_hull_meV_per_atom": 0, "magnetic_order": "antiferromagnetic"}, "notes_on_the_results": {"notes": ["With 2% less and more volume (steps of 0.02 in ln V), and the shape and atoms relaxed, in the same magnetic order, the pressure changes by +2.62 and −2.41 GPa, which is a bulk modulus of 126 GPa. Each 1% of volume changes a by 0.32% and c by 0.37%.", "The integral of the spin density's size, which is 0.18 μB per atom, changes by −17.10% when squeezed and by +15.78% when stretched, so d ln m/d ln V is 8.22.", "Its elastic constants didn't settle whether the structure is mechanically stable, and these results are for it with its symmetry kept.", "The remaining notes are on the crystal's structure and ground state.", "Only some starts reach its moments, and DFT often gives such a metal moments that the real one lacks, so this one's may not be real."]}, "run_times": {"this_property": ["r²SCAN relaxation in a fixed cell, 6 runs (18 atoms, 256 k-points, spin-polarised): from 75 s (2 steps) to 2.8 min (4 steps) on 16 vCPUs (AMD EPYC), summing to 13 min."]}}